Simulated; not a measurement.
{"formula": "Mg8Sn3Ge", "space_group": "Pm-3m", "property": "band gap under pressure", "method": {"name": "r²SCAN, from cells of slightly less and more volume with the shape and atoms relaxed, at 0 K", "program": "dft", "known_error": "In our tests of r²SCAN on nine mostly stiff crystals without moments, the gap's dE/d ln V was on average 1.0 eV from the measured one and its dE/dP 7 meV per GPa, though a soft crystal's error per GPa can be many times that."}, "notes": ["The remaining notes are on the crystal's structure and ground state.", "The ground state's two gaps alone don't show whether spin–orbit coupling has inverted the bands.", "With spin–orbit coupling a gap in r²SCAN is usually too narrow, unless the bands are inverted, so it needn't be nearer the real one than the gap without."], "caution": "Some of these results are doubtful; see the notes after them.", "structure": {"cell": {"a": 6.665}, "sites": [["Mg", "8g", 0.2449, 0.2449, 0.2449], ["Sn", "3c", 0, 0.5, 0.5], ["Ge", "1a", 0, 0, 0]], "relaxed_in": "r²SCAN", "starting_structure": "a calculated one from the Alexandria database"}, "values": {"gap_slope_with_pressure_meV_per_GPa": null, "gap_slope_with_log_volume_eV": null, "least_direct_gap_slope_with_log_volume_eV": null, "hydrostatic_bulk_modulus_GPa": 48.1}, "ground_state": {"method": "r²SCAN", "program": "dft", "energy_above_hull_meV_per_atom": 12, "band_gap_eV": 0.36, "band_gap_with_spin_orbit_eV": 0.22, "magnetic_order": "none"}, "notes_on_the_results": {"notes": ["With 1% less and more volume (steps of 0.01 in ln V), and the shape and atoms relaxed, the pressure changes by +0.49 and −0.47 GPa, which is a bulk modulus of 48.1 GPa.", "The r²SCAN gap changes by −9 meV when squeezed and by −15 meV when stretched. Those make no single slope. The squeezed side alone gives a dE/d ln V of 0.91 eV and the stretched side −1.55, and neither counts as a result.", "The least direct gap changes by −9 meV when squeezed and by −15 meV when stretched. Those make no single slope. The squeezed side alone gives a dE/d ln V of 0.91 eV and the stretched side −1.55, and neither counts as a result.", "Spin–orbit coupling may invert the bands, and these values, which leave it out, could then be far off.", "The remaining notes are on the crystal's structure and ground state.", "In r²SCAN, a gap as narrow as this crystal's is often half the real one, or less."]}, "run_times": {"this_property": ["r²SCAN relaxation in a fixed cell, 3 runs (12 atoms, 128 k-points): from 17 s (1 step) to 22 s (2 steps) on 4 vCPUs (Intel Xeon), summing to 56 s.", "r²SCAN single point with band energies, 3 runs (12 atoms, 5×5×5 k-mesh, bands at 16 k-points): 11 s each on 4 vCPUs (Intel Xeon), summing to 33 s.", "Together these used 5.9 vCPU-minutes."]}}